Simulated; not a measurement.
{"formula": "CaLaRh4Sn2", "space_group": "P-6m2", "property": "optical response and colour of a metal", "method": {"name": "r²SCAN", "program": "dft", "known_error": "In our tests on 21 metals, its reflectance near 633 nm missed the measured one by 4 percentage points in the median, but by 19 to 28 in copper, TiN and AuAl₂, and in an earlier test by 38 in VN."}, "notes": ["The spectrum is that of independent particles, without local fields or spin–orbit coupling. The free electrons' damping isn't calculated, but taken as 0.1 eV. The transitions between bands are smeared by 0.1 eV, and their lifetimes, which would smooth peaks and dips, are left out.", "A reflectance is a flat surface's at normal incidence, and the colour is that of its mirror reflection in daylight. They and ε are means over polarisations. The film is free-standing and has that mean ε, and the sunlight is AM1.5G. The sphere is far smaller than the wavelength, and a value for a range is a mean over photon energy.", "r²SCAN misplaces the f levels of La, so the transitions from or to them are unreliable.", "The lowest plasmon is taken as the first energy at which ε₁ rises through zero with an ε₂ under 2, or under 5 if that zero is sharp. The strongest peak of energy loss can lie far higher. Over 8 eV ε₁ often grazes zero, so the plasmon can be many eV wide, and another zero could have counted. Its energy hasn't been tested against measurement."], "values": {"unscreened_plasma_energy_of_free_electrons_eV": 3.89, "least_unscreened_plasma_energy_over_polarisations_eV": 2.67, "polarisation_of_plasmon_and_onset": "across c", "lowest_plasmon_eV": 12.26, "interband_onset_eV": null, "reflectance_percent": {"450 nm": 51, "550 nm": 54, "633 nm": 57, "650 nm": 58}, "permittivity_at_633_nm": {"ε1": -4.1, "ε2": 15}, "interband_ε2": {"0.5 eV": 79, "0.75 eV": 43, "1 eV": 27, "1.25 eV": 27, "1.5 eV": 24, "2 eV": 15, "3 eV": 11, "5 eV": 6.6}, "plasmonic_quality_−ε1/ε2_at_633_nm": 0.26, "colour_CIELAB": {"L*": 78, "a*": 0, "b*": 3, "C*": 3}, "sunlight_absorbed_by_an_opaque_piece_percent": 41, "daylight_through_a_10_nm_film_percent": 29, "width_of_hyperbolic_range_eV": 0.0, "absorption_of_a_small_sphere_in_water_um2_per_um3": {"400 to 700 nm": 19, "700 to 1350 nm": 5.8}, "mean_interband_ε2_from_800_to_2500_nm": 36}, "structure": {"cell": {"a": 4.49, "c": 9.407}, "sites": [["Ca", "1a", 0, 0, 0], ["La", "1d", "1/3", "2/3", 0.5], ["Rh", "2g", 0, 0, 0.3231], ["Rh", "2h", "1/3", "2/3", 0.181], ["Sn", "2i", "2/3", "1/3", 0.2405]], "relaxed_in": "r²SCAN", "starting_structure": "a calculated one from the Open Quantum Materials Database"}, "ground_state": {"method": "r²SCAN", "program": "dft", "energy_above_hull_meV_per_atom": 71, "magnetic_order": "none"}, "notes_on_the_results": {"notes": ["The free electrons' plasma energy is 3.89 eV (4.4 across c and 2.7 along c). The plasmon is given for light polarised across c, where the crystal conducts best. That polarisation's ε₁ first rises through zero at 7.09 eV, but with an ε₂ of 3.8 that is too damped to count as a plasmon. With such a loss a zero counts only if its width is under a fifth of its energy, and this one's width is more than that energy. The lowest zero that is sharp, or has little loss, is the plasmon at 12.26 eV. By axis, the lowest plasmons are: none under 8 eV (a zero at 7.09 eV is too damped) across c and 5.97 eV (a zero at 1.15 eV is too damped) along c.", "For light polarised across c, the ε₂ of the transitions between bands is already over 1 at 0.3 eV, the lowest energy that is looked at, so no onset is given. A clear window, in which it stays under 1 just above the plasmon, is looked for only where the plasmon lies under 5 eV.", "At 633 nm, by axis, ε is −9.2 + 16i across c and 6.2 + 15i along c. Depending on the polarisation, it reflects 64% across c and 44% along c, a contrast of 20 points.", "The absorption of a small sphere of it in water has no strong, clear peak between 0.5 and 5 eV, but rises to 66 μm² per μm³ by 5 eV. The sphere's plasmon needs ε₁ near −3.5 and a small ε₂.", "From 1.15 eV to 2.70 eV, ε₁ is negative for one polarisation and positive for another, and that is the widest of several such stretches. But to count as hyperbolic it has to be larger in size than ε₂ in both, and no such range is 0.05 eV wide. Within that stretch it comes nearest at 1.76 eV, where ε is −12 + 21i across c and 6.8 + 13i along c."]}, "run_times": {"this_property": ["r²SCAN single point with independent-particle optics (8 atoms, 500 k-points, 145 bands, k·p interpolation between the k-points): 1.8 min on 4 vCPUs (AMD EPYC)."]}}